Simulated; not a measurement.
{"formula": "Sr3Hf2TiO9", "space_group": "P-3m1", "property": "phonon spectrum", "method": {"name": "harmonic phonons by finite displacements in r²SCAN", "program": "Our DFT code for the forces and phonopy 4.13 for the interpolation, with our own scripts for the force constants and sums", "known_error": "In our tests of r²SCAN, 11 of 136 crystals with a measured structure had an imaginary mode, and in 7 crystals whose lowest mode was at 20i to 73i cm⁻¹, VASP's lay within 9 cm⁻¹ of it."}, "notes": ["The force constants are from frozen waves at 4 distinct wavevectors, on a superlattice that is at least 11 Å across.", "The LO–TO splitting is from Born charges and ε∞ found by perturbation theory in our DFT code with r²SCAN.", "The optical frequencies at Γ are without the shift of the longitudinal modes.", "The zone's boundary is listed only where a wave doubles the cell.", "The dispersion's lines are in the reciprocal axes of the conventional cell, and run from Γ up to the wave that doubles the primitive cell. A point with * is interpolated, which is least sure for the lowest branches, and can make a real mode imaginary. At ζ = 0 the longitudinal modes have their shift for that direction.", "A negative frequency is an imaginary one.", "The values leave out spin–orbit coupling.", "The remaining notes are on the crystal's structure and ground state.", "In a wide-gap oxide of Ti, V, Nb, Ta, Mo or W, the gap in r²SCAN is typically 0 to 15% below the measured edge of absorption, by our tests."], "caution": "Some of these results are doubtful; see the notes after them.", "values": {"has_imaginary_modes": true, "most_imaginary_frequency_cm-1": -148, "most_imaginary_at": "A", "highest_frequency_cm-1": 873, "optical_frequencies_at_gamma_cm-1": [-87, -59, -51, -51, 24, 24, 54, 74, 74, 90, 90, 92, 94, 94, 96, 181, 181, 183, 187, 187, 189, 220, 220, 224, 309, 322, 322, 377, 377, 385, 385, 415, 434, 555, 555, 558, 558, 567, 639, 639, 827, 865], "highest_longitudinal_frequency_at_gamma_cm-1": 866, "frequencies_at_zone_boundary_cm-1": {"A": [-148, -147, -147, 62, 62, 62, 62, 92, 92, 92, 102, 102, 106, 108, 122, 122, 129, 143, 166, 172, 196, 196, 208, 208, 269, 269, 280, 280, 298, 344, 344, 396, 404, 404, 409, 454, 550, 550, 565, 565, 637, 637, 788, 796, 873], "M": [-131, 57, 72, 75, 77, 78, 81, 85, 92, 96, 100, 118, 124, 130, 132, 147, 149, 162, 184, 186, 195, 219, 230, 238, 275, 282, 285, 299, 305, 312, 335, 390, 394, 412, 429, 462, 528, 552, 556, 580, 591, 641, 798, 822, 840], "L": [-54, -7, 69, 72, 74, 78, 81, 81, 85, 88, 102, 105, 126, 127, 141, 145, 156, 163, 181, 185, 187, 225, 233, 235, 241, 275, 275, 292, 292, 346, 346, 355, 382, 420, 442, 462, 541, 544, 563, 568, 576, 642, 793, 814, 846]}, "dispersion_cm-1": {"(ζ, 0, 0)": {"ζ = 0": [-87, -59, -51, -31, 0, 0, 0, 24, 24, 54, 74, 90, 90, 92, 92, 94, 96, 126, 181, 183, 187, 187, 189, 220, 220, 224, 300, 309, 322, 366, 377, 385, 385, 415, 430, 434, 555, 555, 558, 567, 627, 639, 767, 827, 865], "ζ = 1/4*": [-115, 17, 48, 52, 69, 75, 77, 83, 86, 89, 91, 96, 105, 107, 108, 126, 140, 141, 175, 177, 186, 208, 210, 215, 228, 237, 298, 305, 308, 348, 367, 388, 390, 412, 430, 451, 543, 552, 559, 572, 610, 640, 781, 824, 855], "ζ = 1/2": [-131, 57, 72, 75, 77, 78, 81, 85, 92, 96, 100, 118, 124, 130, 132, 147, 149, 162, 184, 186, 195, 219, 230, 238, 275, 282, 285, 299, 305, 312, 335, 390, 394, 412, 429, 462, 528, 552, 556, 580, 591, 641, 798, 822, 840]}, "(ζ, ζ, 0)": {"ζ = 0": [-87, -59, -51, -31, 0, 0, 0, 24, 24, 54, 74, 90, 90, 92, 92, 94, 96, 126, 181, 183, 187, 187, 189, 220, 220, 224, 300, 309, 322, 366, 377, 385, 385, 415, 430, 434, 555, 555, 558, 567, 627, 639, 767, 827, 865], "ζ = 1/3*": [-35, -3, -3, 55, 70, 76, 76, 83, 83, 95, 95, 95, 117, 119, 119, 175, 175, 177, 201, 209, 209, 245, 246, 246, 267, 267, 274, 296, 296, 306, 356, 356, 382, 419, 449, 449, 544, 544, 544, 587, 587, 636, 803, 830, 830], "ζ = 1/2": [-131, 57, 72, 75, 77, 78, 81, 85, 92, 96, 100, 118, 124, 130, 132, 147, 149, 162, 184, 186, 195, 219, 230, 238, 275, 282, 285, 299, 305, 312, 335, 390, 394, 412, 429, 462, 528, 552, 556, 580, 591, 641, 798, 822, 840]}, "(0, 0, ζ)": {"ζ = 0": [-87, -59, -51, -51, 0, 0, 0, 24, 24, 74, 74, 81, 90, 90, 94, 94, 96, 127, 181, 181, 187, 187, 189, 220, 220, 224, 291, 322, 322, 377, 377, 385, 385, 393, 415, 449, 555, 555, 558, 558, 639, 639, 763, 827, 866], "ζ = 1/4*": [-132, -123, -123, 42, 42, 72, 72, 75, 80, 80, 86, 92, 99, 99, 102, 110, 110, 123, 183, 188, 188, 205, 215, 215, 215, 215, 295, 315, 315, 354, 354, 395, 399, 399, 412, 452, 552, 552, 562, 562, 638, 638, 771, 815, 870], "ζ = 1/2": [-148, -147, -147, 62, 62, 62, 62, 92, 92, 92, 102, 102, 106, 108, 122, 122, 129, 143, 166, 172, 196, 196, 208, 208, 269, 269, 280, 280, 298, 344, 344, 396, 404, 404, 409, 454, 550, 550, 565, 565, 637, 637, 788, 796, 873]}}, "density_of_states": {"bin_width_cm-1": 50, "percent_of_modes": [1, 20, 11, 10, 9, 8, 5, 5, 5, 2, 3, 7, 3, 0, 0, 2, 4, 1], "percent_imaginary": 3.5}, "mean_frequency_cm-1": null, "zero_point_energy_meV_per_atom": null, "vibrational_entropy_J_per_K_mol_atoms": null, "isochoric_heat_capacity_J_per_K_mol_atoms": null}, "structure": {"cell": {"a": 5.72, "c": 7.015}, "sites": [["Sr", "1a", 0, 0, 0], ["Sr", "2d", "1/3", "2/3", 0.3375], ["Hf", "2d", "1/3", "2/3", 0.8277], ["Ti", "1b", 0, 0, 0.5], ["O", "3e", 0.5, 0, 0], ["O", "6i", 0.162, 0.838, 0.66]], "relaxed_in": "r²SCAN", "starting_structure": "a calculated one from the Alexandria database"}, "ground_state": {"method": "r²SCAN", "program": "our DFT code", "energy_above_hull_meV_per_atom": 31, "magnetic_order": "none"}, "notes_on_the_results": {"notes": ["There are imaginary modes at 4 of the 4 wavevectors that were calculated. The lowest calculated mode is 148i cm⁻¹ at A. It has 100% of its kinetic energy on O, and moves the atoms mostly perpendicular to c. O moves furthest. So the crystal would distort at 0 K, unless zero-point motion prevents it. Heat can make such a structure stable, which harmonic phonons can't show.", "The sums over the modes don't count as values, since they need every mode to be real. With every imaginary mode, which is 3.5% of all, taken as a real one of the same size, the sums over the zone give a mean frequency of 290 cm⁻¹, a zero-point energy of 54.0 meV per atom, and at 298 K an entropy of 26.7 and a heat capacity of 20.5 J/(K·mol of atoms). The lowest gap in the spectrum runs from 462 to 528 cm⁻¹."]}, "run_times": {"this_property": ["Our DFT code, r²SCAN single point (15 atoms, 144 k-points): 20 s on 4 vCPUs (AMD EPYC).", "Our DFT code, r²SCAN single point, 56 runs: from 13 s (15 atoms, 144 k-points) to 32 s (30 atoms, 72 k-points) on 16 vCPUs (AMD EPYC), summing to 21 min.", "Our DFT code, r²SCAN DFPT permittivity and Born charges with their ground state (15 atoms, 4×4×4 k-mesh, further k-points of its own for the field's response): 20 s on 16 vCPUs (AMD EPYC).", "phonopy, phonon spectrum and thermal properties from given force constants (15 atoms): 6 s on 4 vCPUs (AMD EPYC).", "phonopy, phonon density of states from given force constants (15 atoms): 5 s on 4 vCPUs (Intel Xeon).", "phonopy, phonon dispersion from given force constants (15 atoms): 3 s on 4 vCPUs (AMD EPYC).", "Together these used 5.8 vCPU-hours."]}}